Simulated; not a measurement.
{"formula": "NiMnP2O7", "space_group": "C2", "property": "refractive index and optical absorption", "method": {"name": "r²SCAN+U by independent particles, moved to HSE06's gap, without excitons, local fields, phonons or spin–orbit coupling", "program": "dft", "known_error": "We have no test on magnets, and in our tests on 54 other crystals with direct gaps over 1.2 eV, it missed the refractive index measured below the gap by 3% on average."}, "notes": ["In a magnet one shift for all transitions is crude, and those within an ion's own shell, which colour many such crystals, are missing.", "The onsets share the error of HSE06's gap. In our tests on 44 magnetic insulators of 3d metals, HSE06 missed the measured gap, mostly an edge of absorption, by 0.7 eV on average, and was usually too wide.", "The remaining notes are on the crystal's structure and ground state.", "In our tests on oxides, the gap in r²SCAN with a U missed measured ones by 0.5 eV on average, and was about as often too wide as too narrow.", "r²SCAN+U can choose the wrong magnetic order, or give one to a crystal that really has none."], "caution": "Some of these results are doubtful; see the notes after them.", "values": {"refractive_index_at_long_wavelengths": 1.71, "electronic_permittivity": 2.93, "refractive_index_at_589_nm": 1.73, "refractive_index_at_589_nm_by_polarisation": {"at 25° from c": 1.71, "at 38° from a": 1.73, "along b": 1.74}, "birefringence_at_long_wavelengths": 0.024, "birefringence_at_589_nm": 0.025, "abbe_number": 64, "onset_of_direct_absorption_at_1_per_μm_eV": 4.8, "onset_above_band_gap_eV": 0.02, "onset_of_direct_absorption_at_10_per_μm_eV": 6.58, "direct_absorption_at_589_nm_per_μm": 0, "efficiency_of_an_ideal_solar_cell_0.5_μm_thick_by_direct_absorption_percent": 0.0}, "structure": {"cell": {"a": 6.536, "b": 8.378, "c": 4.507, "beta": 102.61}, "sites": [["Ni", "2a", 0, 0, 0], ["Mn", "2a", 0, 0.3781, 0], ["P", "4c", 0.2157, 0.6757, 0.4094], ["O", "2b", 0, 0.6331, 0.5], ["O", "4c", 0.1265, 0.1837, 0.2872], ["O", "4c", 0.2023, 0.8316, 0.2365], ["O", "4c", 0.2461, 0.5313, 0.2155]], "relaxed_in": "r²SCAN+U (U = 2.4 eV on Ni and 1.7 eV on Mn)", "starting_structure": "a calculated one from the Materials Project"}, "ground_state": {"method": "r²SCAN+U", "program": "dft", "energy_above_hull_meV_per_atom": 0, "magnetic_order": "antiferromagnetic"}, "notes_on_the_results": {"notes": ["Every transition is moved up by 1.24 eV, which makes the least direct gap 4.79 eV, as in HSE06. That is also its band gap, to within 0.02 eV.", "The transition across r²SCAN+U's least direct gap is weak: its Kane energy 2|p|²/m is 0.03 eV, as a mean over polarisations. No transition at that point up to 3.0 eV higher has a mean Kane energy of 1 eV.", "Some polarisation reaches 1 per μm at 4.79 eV, but from 5.03 to 5.48 eV none does, and only at 5.92 eV do they all. The first polarisation lies at 17° from a and the last at 9° from a, 8° apart. In between, the strongest absorption falls back to 0.00 per μm, at 5.20 eV.", "Up to 12 eV, the mean ε₂, smoothed, has a peak of 0.63 at 6.7 eV.", "A weaker band lies below the main absorption, and the onset at 1 per μm may be either's."]}, "run_times": {"this_property": ["HSE06 single point with band energies (22 atoms, 24 k-points, bands at 7 k-points, spin-polarised): 60 s on 16 vCPUs (AMD EPYC).", "r²SCAN+U single point with independent-particle optics, 2 runs (22 atoms, 162 k-points, spin-polarised): 45 s (1 k-point for the optics, 55 empty bands) and 10 min (77 empty bands) on 16 vCPUs (AMD EPYC).", "Together these used 3.2 vCPU-hours."]}}